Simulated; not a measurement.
{"material": "LaB₆ on 3C-SiC(110)", "family": "contacts to silicon carbide", "design": {"semiconductor": "3C-SiC", "face": "(110)", "contact": "LaB6"}, "name": "LaB₆ on 3C-SiC(110)", "semiconductor": "3C-SiC", "semiconductor_face": "(110)", "contact": "LaB6", "contact_structure": "relaxed from COD 2104747", "contact_space_group": "Pm-3m", "spin": "none, so any magnetic order is left out", "terminating_element": null, "segregated_element": null, "method": "Periodic cells of alternating semiconductor and contact, each with two interfaces and its own orientation of the contact, which takes the strain. The learned potential PET-MAD chose each cell's endings and arrangement. Our DFT code then relaxed all but the semiconductor's middle in r²SCAN (PAW, 480 eV). A barrier joins r²SCAN's Fermi level to the bulk's HSE06 band edges through the electrostatic potential in that middle, with spin–orbit coupling in the valence edge. It and the interface energy are means of the cell's two interfaces. The interface energy is against the bulk semiconductor and the strained contact, whose strain energy is the learned potential's, at the chemical potentials given, which are in the middle of any range that is left free, and against the pure element for any added atoms. That with no reservoir has each cell at the potentials that favour it least, of those that the two crystals allow. A relaxation has settled once its forces are under 0.12 eV/Å and the next step promises under 0.03 eV, or once they are under 0.35 eV/Å and two steps have gained under 0.03 eV.", "check_against_measurements": {"summary": "This method failed its comparison with measurements on such contacts. Against 8 published barriers of cleanly laid or reacted contacts on bare 6H-SiC, it was 0.39 eV off (root mean square), and 0.18 eV too high on average. Seven more, on oxygen-covered 3C-SiC, were 0.71 eV too low. Over all 15, the difference between two contacts was 0.51 eV off, which is worse than the 0.41 eV of predicting none, and had the right sign in only 12 of 23 pairs that differ by 0.2 eV or more. Most compounds, and interface energies, are unchecked. The calculated gaps are 0.11 to 0.14 eV under the measured ones in Hara's thesis (Kyoto University). So these values are this method's, and aren't known to be a real contact's.", "properties": {}}, "notes": ["with one cell, the barrier is that of the arrangement found, and another search could give a different one", "every interface is clean and at 0 K; the search lets the outer 3 to 4 Å of each crystal mix, which for a reactive metal can take up most or all of the contact, as that may be only 11 Å thick", "the search is short and can miss the lowest arrangement, and the barriers have no image lowering or band bending", "the k-mesh is shifted to leave out the zone's centre, so states at a band's very edge aren't sampled; a negative barrier means that the Fermi level lies in the band, and its size is rough", "VASP supplied the band edges' small steps from the k-mesh to the true extrema, and the spin–orbit shift"], "electron_barrier_eV": 0.41, "hole_barrier_eV": 1.81, "hse06_band_gap_eV": 2.22, "interface_energy_J_per_m2": 2.65, "interface_energy_with_no_reservoir_J_per_m2": 3.3, "values_are": "means over the cells", "cells_without_a_result": 0, "barrier_standard_error_eV": 0.27, "barrier_standard_error_is": "from the 0.27 eV by which such a contact's cells usually scatter", "chemical_potentials_against_the_elements_eV": {"Si": -0.36, "C": -0.36, "La": -2.2, "B": -0.37}, "cells": [{"contact_face": "(100)", "contact_strains_percent": [4.8, -1.1], "area_angstrom2": 53.6, "formula": "C64B60La12Si64", "electron_barrier_eV": 0.41, "hole_barrier_eV": 1.81, "interface_energy_J_per_m2": 2.65, "k_mesh": [6, 4, 1], "largest_force_eV_per_angstrom": 0.084, "relaxation_settled": true, "thickest_mixed_layer_angstrom": 0.0, "contact_atoms": 72, "contact_atoms_over_3.6_angstrom_from_the_semiconductors": 54, "structure_from_the_learned_potential": {"lattice_angstrom": [[-6.157, 0.0, 0.0], [-3.079, -8.707, 0.0], [-1.546, 3.613, 39.95]], "species": ["B", "B", "B", "B", "B", "B", "B", "B", "B", "B", "B", "B", "B", "B", "B", "La", "La", "La", "B", "B", "B", "C", "C", "C", "Si", "Si", "Si", "Si", "C", "Si", "C", "C", "Si", "Si", "Si", "C", "C", "C", "C", "Si", "Si", "C", "C", "Si", "Si", "C", "C", "Si", "Si", "C", "C", "Si", "Si", "Si", "C", "Si", "C", "Si", "C", "Si", "C", "Si", "C", "Si", "C", "Si", "C", "Si", "C", "Si", "C", "Si", "C", "Si", "C", "Si", "C", "Si", "C", "Si", "C", "Si", "C", "Si", "C", "Si", "C", "Si", "C", "Si", "C", "Si", "C", "Si", "C", "Si", "C", "Si", "C", "Si", "C", "Si", "C", "Si", "C", "Si", "C", "Si", "C", "Si", "C", "Si", "C", "Si", "C", "Si", "C", "Si", "Si", "Si", "C", "C", "Si", "C", "C", "Si", "Si", "C", "C", "Si", "Si", "C", "C", "C", "C", "Si", "Si", "Si", "C", "C", "Si", "C", "Si", "Si", "Si", "Si", "C", "C", "C", "B", "B", "B", "La", "La", "La", "B", "B", "B", "B", "B", "B", "B", "B", "B", "B", "B", "B", "B", "B", "B", "B", "B", "B", "La", "La", "La", "B", "B", "B", "B", "B", "B", "B", "B", "B", "B", "B", "B", "B", "B", "B", "B", "B", "B", "La", "La", "La", "B", "B", "B"], "cartesian_positions_angstrom": [[-5.252, -1.074, -15.867], [-0.897, -1.072, -15.869], [-2.167, -4.014, -15.861], [-3.981, -4.012, -15.864], [-5.247, -8.647, -15.811], [-5.25, -2.825, -15.853], [-7.056, -2.827, -15.855], [-7.059, -8.648, -15.812], [-2.169, -5.764, -15.786], [-3.98, -5.764, -15.788], [-5.26, -6.914, -15.707], [-7.047, -6.912, -15.71], [-6.154, -1.898, -14.589], [-3.075, -4.843, -14.543], [-6.153, -7.907, -14.454], [-3.073, -2.006, -14.086], [-6.15, -4.728, -13.888], [-3.073, -7.831, -13.786], [-3.082, -4.825, -12.938], [-6.16, -1.918, -12.893], [-6.156, -8.134, -12.66], [-3.078, -0.9, -11.668], [-3.078, -5.619, -11.67], [-6.158, -0.976, -11.571], [-4.623, -2.082, -11.514], [-1.533, -2.086, -11.514], [-4.81, -6.647, -11.501], [-7.508, -6.644, -11.498], [-6.157, -5.418, -11.473], [-3.079, -4.406, -10.083], [-4.593, -3.264, -10.061], [-1.565, -3.265, -10.059], [-6.157, -4.334, -10.036], [-3.079, -8.688, -10.017], [-6.157, -8.71, -9.972], [-7.691, -7.642, -9.944], [-4.624, -7.641, -9.945], [-3.078, -5.436, -8.498], [-6.157, -1.109, -8.498], [-4.612, -2.19, -8.476], [-1.546, -2.19, -8.476], [-3.079, -1.109, -8.467], [-6.158, -5.412, -8.466], [-7.69, -6.516, -8.448], [-4.624, -6.515, -8.449], [-4.617, -3.266, -6.935], [-1.54, -3.266, -6.936], [-3.079, -8.713, -6.938], [-3.079, -4.351, -6.939], [-4.617, -7.618, -6.924], [-7.697, -7.619, -6.923], [-6.157, -8.708, -6.924], [-6.157, -4.35, -6.921], [-7.697, -6.53, -5.384], [-6.158, -1.09, -5.395], [-4.617, -6.53, -5.384], [-3.078, -1.089, -5.39], [-4.617, -2.177, -5.389], [-6.157, -5.442, -5.387], [-1.54, -2.178, -5.39], [-3.078, -5.44, -5.397], [-6.157, -4.354, -3.848], [-7.696, -7.619, -3.848], [-3.079, -4.354, -3.848], [-4.618, -7.619, -3.848], [-3.079, 0.0, -3.848], [-4.618, -3.265, -3.848], [0.0, 0.0, -3.848], [-1.539, -3.265, -3.848], [-4.618, -2.177, -2.309], [-6.157, -5.442, -2.309], [-1.539, -2.177, -2.309], [-3.079, -5.442, -2.309], [-4.618, -6.531, -2.309], [-3.079, -1.088, -2.309], [-7.696, -6.531, -2.309], [-6.157, -1.088, -2.309], [-3.079, 0.0, -0.77], [-4.618, -3.265, -0.77], [0.0, 0.0, -0.77], [-1.539, -3.265, -0.77], [-3.079, -4.354, -0.77], [-4.618, -7.619, -0.77], [-6.157, -4.354, -0.77], [-7.696, -7.619, -0.77], [-4.618, -6.531, 0.77], [-3.079, -1.088, 0.77], [-7.696, -6.531, 0.77], [-6.157, -1.088, 0.77], [-1.539, -2.177, 0.77], [-3.079, -5.442, 0.77], [-4.618, -2.177, 0.77], [-6.157, -5.442, 0.77], [-3.079, -4.354, 2.309], [-4.618, -7.619, 2.309], [-6.157, -4.354, 2.309], [-7.696, -7.619, 2.309], [0.0, 0.0, 2.309], [-1.539, -3.265, 2.309], [-3.079, 0.0, 2.309], [-4.618, -3.265, 2.309], [-1.539, -2.177, 3.848], [-3.079, -5.442, 3.848], [-4.618, -2.177, 3.848], [-6.157, -5.442, 3.848], [-7.696, -6.531, 3.848], [-6.157, -1.088, 3.848], [-4.618, -6.531, 3.848], [-3.079, -1.088, 3.848], [-0.001, -0.0, 5.384], [-1.54, -3.268, 5.395], [-3.078, 0.0, 5.384], [-4.618, -3.268, 5.389], [-6.157, -4.355, 5.39], [-7.696, -7.62, 5.386], [-3.079, -4.355, 5.391], [-4.618, -7.618, 5.396], [-7.696, -6.529, 6.921], [-4.617, -2.18, 6.924], [-4.618, -6.53, 6.939], [-6.157, -1.09, 6.923], [-3.079, -1.089, 6.923], [-1.539, -2.184, 6.938], [-6.156, -5.445, 6.934], [-3.079, -5.446, 6.935], [-6.164, -8.695, 8.45], [-3.072, -8.696, 8.449], [-4.618, -3.29, 8.466], [-7.697, -7.592, 8.465], [-3.085, -4.37, 8.477], [-6.151, -4.37, 8.476], [-4.618, -7.615, 8.497], [-1.539, -3.289, 8.497], [-3.085, -1.115, 9.943], [-6.152, -1.115, 9.943], [-4.618, -2.183, 9.972], [-1.54, -2.161, 10.016], [-7.696, -6.515, 10.037], [-6.132, -5.445, 10.059], [-3.104, -5.446, 10.059], [-4.618, -6.587, 10.084], [-7.697, -7.602, 11.47], [-5.968, -0.121, 11.499], [-3.271, -0.124, 11.501], [-6.163, -4.264, 11.514], [-3.07, -4.265, 11.514], [-1.538, -3.158, 11.571], [-4.619, -7.804, 11.666], [-4.616, -3.082, 11.668], [-4.612, -1.609, 12.663], [-1.539, -4.103, 12.896], [-4.61, -7.014, 12.935], [-1.534, -1.319, 13.786], [-7.688, -6.916, 13.886], [-4.609, -4.194, 14.088], [-4.613, -1.388, 14.458], [-4.612, -7.032, 14.54], [-1.535, -4.089, 14.595], [-5.507, -0.397, 15.708], [-3.72, -0.398, 15.71], [-5.518, -7.956, 15.783], [-3.708, -7.955, 15.785], [-5.519, -2.132, 15.818], [-2.437, -5.019, 15.86], [-6.789, -5.017, 15.862], [-3.708, -2.131, 15.82], [-5.519, -6.203, 15.857], [-3.706, -6.205, 15.859], [-2.435, -3.264, 15.875], [-6.792, -3.266, 15.875], [-1.535, -4.153, 17.096], [-4.614, -1.227, 17.007], [-4.614, -7.108, 17.058], [-4.588, -4.162, 17.98], [-1.507, -1.255, 17.902], [-7.666, -7.077, 17.881], [-1.536, -4.163, 18.766], [-4.615, -1.236, 18.708], [-4.614, -7.08, 18.737], [-2.437, -3.276, 19.985], [-5.515, -0.38, 19.966], [-5.516, -6.187, 19.973], [-6.793, -3.279, 19.987], [-3.715, -0.383, 19.967], [-3.714, -6.191, 19.976], [-2.436, -5.035, 20.0], [-5.515, -2.133, 19.954], [-5.516, -7.946, 19.974], [-6.793, -5.032, 20.002], [-3.715, -2.131, 19.957], [-3.714, -7.944, 19.977], [-1.537, -4.134, 21.247], [-4.616, -1.278, 21.198], [-4.617, -7.069, 21.202], [-4.589, -4.159, 22.063], [-1.513, -1.269, 22.081], [-7.669, -7.067, 21.98], [-1.541, -4.131, 22.948], [-4.619, -1.304, 22.884], [-4.62, -7.052, 22.865]]}, "structure_relaxed_in_r2scan": {"lattice_angstrom": [[-6.157, 0.0, 0.0], [-3.079, -8.707, 0.0], [-1.534, 3.619, 39.977]], "species": ["B", "B", "B", "B", "B", "B", "B", "B", "B", "B", "B", "B", "B", "B", "B", "La", "La", "La", "B", "B", "B", "C", "C", "C", "Si", "Si", "Si", "Si", "C", "Si", "C", "C", "Si", "Si", "Si", "C", "C", "C", "C", "Si", "Si", "C", "C", "Si", "Si", "C", "C", "Si", "Si", "C", "C", "Si", "Si", "Si", "C", "Si", "C", "Si", "C", "Si", "C", "Si", "C", "Si", "C", "Si", "C", "Si", "C", "Si", "C", "Si", "C", "Si", "C", "Si", "C", "Si", "C", "Si", "C", "Si", "C", "Si", "C", "Si", "C", "Si", "C", "Si", "C", "Si", "C", "Si", "C", "Si", "C", "Si", "C", "Si", "C", "Si", "C", "Si", "C", "Si", "C", "Si", "C", "Si", "C", "Si", "C", "Si", "C", "Si", "C", "Si", "Si", "Si", "C", "C", "Si", "C", "C", "Si", "Si", "C", "C", "Si", "Si", "C", "C", "C", "C", "Si", "Si", "Si", "C", "C", "Si", "C", "Si", "Si", "Si", "Si", "C", "C", "C", "B", "B", "B", "La", "La", "La", "B", "B", "B", "B", "B", "B", "B", "B", "B", "B", "B", "B", "B", "B", "B", "B", "B", "B", "La", "La", "La", "B", "B", "B", "B", "B", "B", "B", "B", "B", "B", "B", "B", "B", "B", "B", "B", "B", "B", "La", "La", "La", "B", "B", "B"], "cartesian_positions_angstrom": [[-5.249, -1.057, -15.878], [-0.9, -1.057, -15.874], [-2.172, -3.978, -15.878], [-3.978, -3.981, -15.874], [-5.261, -8.652, -15.828], [-5.25, -2.826, -15.864], [-7.064, -2.829, -15.865], [-7.057, -8.654, -15.829], [-2.172, -5.765, -15.857], [-3.989, -5.766, -15.861], [-5.257, -6.884, -15.769], [-7.053, -6.888, -15.77], [-6.155, -1.892, -14.597], [-3.077, -4.873, -14.578], [-6.159, -7.873, -14.477], [-3.073, -2.012, -14.113], [-6.156, -4.726, -13.92], [-3.073, -7.752, -13.892], [-3.069, -4.837, -12.96], [-6.149, -1.903, -12.896], [-6.16, -8.092, -12.678], [-3.08, -0.896, -11.685], [-3.083, -5.666, -11.68], [-6.159, -0.944, -11.579], [-4.639, -2.078, -11.515], [-1.519, -2.083, -11.519], [-4.818, -6.658, -11.507], [-7.497, -6.657, -11.506], [-6.156, -5.406, -11.493], [-3.077, -4.421, -10.098], [-4.588, -3.263, -10.058], [-1.567, -3.263, -10.059], [-6.156, -4.328, -10.049], [-3.08, -8.671, -10.021], [-6.158, -8.716, -9.97], [-7.686, -7.638, -9.934], [-4.631, -7.638, -9.933], [-3.078, -5.434, -8.497], [-6.157, -1.109, -8.504], [-4.61, -2.194, -8.477], [-1.547, -2.193, -8.478], [-3.079, -1.112, -8.465], [-6.158, -5.408, -8.468], [-7.689, -6.515, -8.452], [-4.626, -6.514, -8.452], [-4.618, -3.267, -6.931], [-1.539, -3.267, -6.932], [-3.079, -8.715, -6.945], [-3.079, -4.352, -6.944], [-4.617, -7.617, -6.923], [-7.698, -7.617, -6.923], [-6.157, -8.707, -6.93], [-6.157, -4.352, -6.924], [-7.698, -6.532, -5.386], [-6.157, -1.088, -5.395], [-4.617, -6.531, -5.385], [-3.078, -1.086, -5.391], [-4.617, -2.177, -5.391], [-6.157, -5.442, -5.385], [-1.54, -2.177, -5.391], [-3.078, -5.439, -5.396], [-6.157, -4.354, -3.848], [-7.696, -7.619, -3.848], [-3.079, -4.354, -3.848], [-4.618, -7.619, -3.848], [-3.079, 0.0, -3.848], [-4.618, -3.265, -3.848], [0.0, 0.0, -3.848], [-1.539, -3.265, -3.848], [-4.618, -2.177, -2.309], [-6.157, -5.442, -2.309], [-1.539, -2.177, -2.309], [-3.079, -5.442, -2.309], [-4.618, -6.531, -2.309], [-3.079, -1.088, -2.309], [-7.696, -6.531, -2.309], [-6.157, -1.088, -2.309], [-3.079, 0.0, -0.77], [-4.618, -3.265, -0.77], [0.0, 0.0, -0.77], [-1.539, -3.265, -0.77], [-3.079, -4.354, -0.77], [-4.618, -7.619, -0.77], [-6.157, -4.354, -0.77], [-7.696, -7.619, -0.77], [-4.618, -6.531, 0.77], [-3.079, -1.088, 0.77], [-7.696, -6.531, 0.77], [-6.157, -1.088, 0.77], [-1.539, -2.177, 0.77], [-3.079, -5.442, 0.77], [-4.618, -2.177, 0.77], [-6.157, -5.442, 0.77], [-3.079, -4.354, 2.309], [-4.618, -7.619, 2.309], [-6.157, -4.354, 2.309], [-7.696, -7.619, 2.309], [0.0, 0.0, 2.309], [-1.539, -3.265, 2.309], [-3.079, 0.0, 2.309], [-4.618, -3.265, 2.309], [-1.539, -2.177, 3.848], [-3.079, -5.442, 3.848], [-4.618, -2.177, 3.848], [-6.157, -5.442, 3.848], [-7.696, -6.531, 3.848], [-6.157, -1.088, 3.848], [-4.618, -6.531, 3.848], [-3.079, -1.088, 3.848], [-0.002, -0.002, 5.386], [-1.54, -3.266, 5.395], [-3.077, -0.001, 5.385], [-4.618, -3.264, 5.39], [-6.156, -4.355, 5.392], [-7.697, -7.62, 5.385], [-3.079, -4.355, 5.392], [-4.618, -7.616, 5.395], [-7.696, -6.526, 6.921], [-4.618, -2.174, 6.927], [-4.618, -6.526, 6.941], [-6.158, -1.083, 6.926], [-3.078, -1.083, 6.926], [-1.54, -2.182, 6.942], [-6.157, -5.441, 6.935], [-3.079, -5.441, 6.935], [-6.165, -8.686, 8.453], [-3.072, -8.687, 8.453], [-4.618, -3.282, 8.464], [-7.697, -7.579, 8.466], [-3.086, -4.364, 8.479], [-6.15, -4.364, 8.478], [-4.618, -7.604, 8.496], [-1.54, -3.278, 8.503], [-3.091, -1.107, 9.932], [-6.148, -1.108, 9.933], [-4.618, -2.185, 9.974], [-1.542, -2.141, 10.026], [-7.696, -6.503, 10.049], [-6.127, -5.438, 10.055], [-3.106, -5.438, 10.054], [-4.617, -6.596, 10.099], [-7.698, -7.585, 11.49], [-5.962, -0.124, 11.504], [-3.277, -0.124, 11.504], [-6.175, -4.259, 11.518], [-3.06, -4.272, 11.525], [-1.542, -3.122, 11.585], [-4.626, -7.843, 11.671], [-4.616, -3.073, 11.688], [-4.618, -1.566, 12.676], [-1.528, -4.087, 12.899], [-4.607, -7.006, 12.946], [-1.524, -1.231, 13.885], [-7.692, -6.891, 13.91], [-4.617, -4.196, 14.117], [-4.618, -1.35, 14.475], [-4.618, -7.052, 14.566], [-1.534, -4.075, 14.601], [-5.511, -0.36, 15.76], [-3.716, -0.358, 15.765], [-5.526, -7.947, 15.846], [-3.71, -7.945, 15.84], [-5.518, -2.124, 15.829], [-2.445, -5.011, 15.87], [-6.788, -5.009, 15.867], [-3.717, -2.123, 15.827], [-5.519, -6.167, 15.868], [-3.707, -6.162, 15.868], [-2.437, -3.237, 15.881], [-6.788, -3.238, 15.882], [-1.537, -4.13, 17.115], [-4.612, -1.214, 17.034], [-4.612, -7.078, 17.101], [-4.603, -4.168, 17.941], [-1.527, -1.208, 17.879], [-7.692, -7.048, 17.862], [-1.536, -4.147, 18.768], [-4.615, -1.226, 18.709], [-4.611, -7.04, 18.748], [-2.436, -3.251, 19.999], [-5.514, -0.352, 19.968], [-5.514, -6.158, 19.996], [-6.787, -3.25, 19.998], [-3.709, -0.35, 19.966], [-3.709, -6.156, 19.997], [-2.441, -5.025, 20.015], [-5.518, -2.124, 19.962], [-5.515, -7.935, 19.983], [-6.789, -5.024, 20.011], [-3.714, -2.122, 19.962], [-3.713, -7.933, 19.986], [-1.534, -4.124, 21.264], [-4.611, -1.241, 21.206], [-4.615, -7.054, 21.226], [-4.603, -4.115, 22.081], [-1.532, -1.253, 22.104], [-7.686, -7.057, 22.038], [-1.531, -4.123, 22.938], [-4.611, -1.278, 22.86], [-4.611, -7.035, 22.876]]}}], "notes_on_the_results": {"notes": ["the search could add or remove atoms at the chemical potentials given, as if from a reservoir, and the interface energy includes what that gained; had the two crystals been their only source, with pure elements left over, the same cells would give 3.30 J/m², or less if those elements reacted in turn"]}, "run_times": ["structure search with the learned potential PET-MAD, 2 runs (172 to 200 atoms): 918 to 1,139 s each on 16 vCPUs (AMD EPYC).", "r²SCAN relaxation in our DFT code (200 atoms): 125 s on 16 vCPUs (Intel Xeon).", "r²SCAN single point in our DFT code (200 atoms): 586 s on 16 vCPUs (Intel Xeon)."]}